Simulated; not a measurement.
{"formula": "K3Ge2Nb3O13", "space_group": "P-62m", "property": "elastic stiffness", "method": {"name": "r²SCAN, from the stresses under small strains with the atoms relaxed, at 0 K", "program": "dft", "known_error": "In our tests of r²SCAN on semiconductors and insulators without moments, the bulk modulus was typically 6% from the measured one (167 crystals), and the shear modulus 4%, mostly too high (57)."}, "notes": ["The remaining notes are on the crystal's structure and ground state.", "In a wide-gap oxide of Ti, V, Nb, Ta, Mo or W, the gap in r²SCAN is typically 0 to 15% below the measured edge of absorption, by our tests."], "caution": "Some of these results are doubtful; see the notes after them.", "values": {"bulk_modulus_GPa": null, "shear_modulus_GPa": null, "young_modulus_GPa": null, "poisson_ratio": null, "elastically_stable": null, "elastic_constants_GPa": null, "density_g_per_cm3": 4.3}, "measured": ["Measured: density 4.19 g/cm³ (hexagonal, powder)."], "structure": {"cell": {"a": 9.283, "c": 7.752}, "sites": [["K", "3f", 0.3975, 0, 0], ["K", "3g", 0.3924, 0, 0.5], ["Ge", "4h", "1/3", "2/3", 0.2262], ["Nb", "6i", 0.7686, 0, 0.2501], ["O", "2c", "1/3", "2/3", 0], ["O", "3f", 0.7202, 0, 0], ["O", "3g", 0.7945, 0, 0.5], ["O", "6i", 0.1732, 0, 0.2199], ["O", "12l", 0.1771, 0.7033, 0.2914]], "relaxed_in": "r²SCAN", "starting_structure": "a calculated one from the Materials Project"}, "ground_state": {"method": "r²SCAN", "program": "dft", "energy_above_hull_meV_per_atom": 28, "magnetic_order": "none"}, "notes_on_the_results": {"notes": ["A strain of about 1% moves atoms by up to 0.17 Å, and that cell ends about 2 meV per atom below the relaxed crystal. So the crystal is unstable, or only a small barrier keeps it from a lower structure, and there are no reliable elastic constants. Atoms of the site Nb move furthest, one of them roughly along c, under the strain ε₁ = −0.3%, ε₂ = −0.8%, ε₄ = −0.8%, ε₅ = +1.3%, ε₆ = −0.9% (x along a and y in the plane of a and b).", "A linear fit to the stresses all the same gives, in GPa, C₁₁ = 222, C₁₂ = 90.4, C₁₃ = 10.2, C₃₃ = 207, C₄₄ = 47.2 (atoms relaxed under strains of about 1%, x along a and y in the plane of a and b). Hill's mean of those gives a bulk modulus of 95.4 GPa and a shear modulus of 64.6 GPa. These numbers may be far off, and don't count as results.", "That fit includes the lower structure's stress, so its numbers aren't this crystal's."]}, "run_times": {"this_property": ["r²SCAN relaxation in a fixed cell for the elastic constants, 4 runs (42 atoms, 4×4×4 k-mesh): from 29 s (6 steps) to 2.1 min (10 steps) on 16 vCPUs, summing to 6.2 min."]}}